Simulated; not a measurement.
{"formula": "CsICl2", "space_group": "R-3m", "property": "phonon spectrum", "method": {"name": "harmonic phonons by finite displacements in r²SCAN+rVV10", "program": "The DFT code for the forces and phonopy 4.13 for the interpolation, with our own scripts for the force constants and sums", "known_error": "In our tests of r²SCAN on insulators without moments, the highest optical frequency at Γ, without any longitudinal shift, was typically 1.3% from the measured one (91 crystals) and the entropy at 298 K 1.2% (62), with nine in ten within about 6 and 4%, but one soft polar mode was 30% too low."}, "notes": ["The force constants are from frozen waves at 8 distinct wavevectors, on a superlattice that is at least 16 Å across.", "The LO–TO splitting is from Born charges and ε∞ found by perturbation theory with r²SCAN.", "The optical frequencies at Γ are without the shift of the longitudinal modes.", "The sums over the modes are given whether or not the crystal survives to each temperature, and leave out anharmonicity and thermal expansion.", "An instability between the calculated wavevectors could be missed, as could a weak one to a uniform strain.", "The Debye temperature is that of a Debye spectrum with the same mean frequency, and can lie far from the usual one, which rests on the sound waves.", "The dispersion's lines are in the reciprocal axes of the conventional cell, and run from Γ up to the wave that doubles the primitive cell. A point with * is interpolated, which is least sure for the lowest branches, and can make a real mode imaginary. At ζ = 0 the longitudinal modes have their shift for that direction.", "Wavevectors q are in the reciprocal axes of the conventional cell.", "The values leave out spin–orbit coupling.", "The remaining notes are on the crystal's structure and ground state.", "The gap of a halide in r²SCAN+rVV10 is typically 25 to 35% too narrow, by our tests."], "values": {"has_imaginary_modes": false, "highest_frequency_cm-1": 294, "optical_frequencies_at_gamma_cm-1": [55, 65, 65, 102, 102, 127, 127, 216, 265], "highest_longitudinal_frequency_at_gamma_cm-1": 294, "frequencies_at_zone_boundary_cm-1": {"q = (0, 0, 3/2)": [37, 37, 52, 66, 76, 76, 89, 89, 135, 135, 235, 267], "q = (0, 1/2, 1)": [38, 44, 45, 51, 70, 80, 82, 99, 129, 134, 232, 266], "q = (1/2, 0, 1/2)": [40, 42, 43, 44, 66, 72, 89, 104, 127, 134, 232, 265]}, "dispersion_cm-1": {"(ζ, 0, 0)": {"ζ = 0": [0, 0, 0, 55, 65, 80, 102, 102, 127, 138, 216, 265], "ζ = 3/8*": [27, 33, 52, 54, 56, 69, 96, 102, 128, 135, 223, 265], "ζ = 3/4": [35, 44, 47, 59, 60, 75, 88, 99, 131, 134, 240, 268], "ζ = 9/8*": [35, 35, 47, 60, 67, 74, 91, 97, 132, 134, 243, 271], "ζ = 3/2": [38, 44, 45, 51, 70, 80, 82, 99, 129, 134, 232, 266]}, "(ζ, ζ, 0)": {"ζ = 0": [0, 0, 0, 55, 65, 80, 102, 102, 127, 138, 216, 265], "ζ = 1/6*": [19, 26, 43, 55, 60, 71, 99, 102, 128, 136, 220, 265], "ζ = 1/4": [27, 36, 53, 59, 60, 64, 95, 101, 128, 135, 224, 265], "ζ = 1/3*": [33, 42, 51, 54, 63, 72, 91, 100, 129, 134, 228, 266], "ζ = 1/2": [38, 44, 45, 51, 70, 80, 82, 99, 129, 134, 232, 266]}, "(0, 0, ζ)": {"ζ = 0": [0, 0, 0, 63, 65, 65, 102, 102, 127, 127, 265, 294], "ζ = 3/8*": [14, 14, 32, 58, 66, 66, 101, 101, 128, 128, 261, 291], "ζ = 3/4*": [26, 26, 48, 56, 68, 68, 98, 98, 131, 131, 251, 280], "ζ = 9/8*": [34, 34, 48, 66, 72, 72, 92, 92, 134, 134, 240, 269], "ζ = 3/2": [37, 37, 52, 66, 76, 76, 89, 89, 135, 135, 235, 267]}}, "density_of_states": {"bin_width_cm-1": 20, "percent_of_modes": [1, 9, 25, 15, 12, 5, 17, 0, 0, 0, 0, 7, 2, 8, 0]}, "mean_frequency_cm-1": 106, "mean_frequency_by_element_cm-1": {"Cs": 50, "I": 87, "Cl": 143}, "debye_temperature_of_the_mean_frequency_K": 202, "widest_gap_cm-1": 78, "branch_groups": [{"branches": 8, "range_cm-1": [0, 104], "kinetic_energy_percent": {"Cs": 37, "Cl": 34, "I": 29}}, {"branches": 2, "range_cm-1": [127, 138], "kinetic_energy_percent": {"Cl": 82, "I": 17}}, {"branches": 2, "range_cm-1": [216, 294], "kinetic_energy_percent": {"Cl": 83, "I": 17}}], "zero_point_energy_meV_per_atom": 19.6, "vibrational_free_energy_meV_per_atom": {"50 K": 18, "100 K": 9, "200 K": -24, "298 K": -67, "600 K": -246, "1000 K": -543}, "vibrational_entropy_J_per_K_mol_atoms": {"50 K": 10.8, "100 K": 22.8, "200 K": 38.0, "298 K": 47.6, "600 K": 64.7, "1000 K": 77.4}, "isochoric_heat_capacity_J_per_K_mol_atoms": {"50 K": 14.2, "100 K": 20.1, "200 K": 23.4, "298 K": 24.2, "600 K": 24.7, "1000 K": 24.9}, "isochoric_specific_heat_at_298_K_J_per_g_K": 0.293, "mean_on_site_force_constant_N_per_m": {"Cs": 22, "I": 83, "Cl": 54}, "rms_displacement_along_one_axis_at_298_K_Å": {"Cs": 0.174, "I": 0.146, "Cl": 0.172}, "rms_displacement_along_one_axis_at_0_K_Å": {"Cs": 0.053, "I": 0.047, "Cl": 0.068}, "rms_displacement_by_axis_at_298_K_Å": {"Cs": {"c": 0.18, "perpendicular to c": 0.171}, "I": {"c": 0.146, "perpendicular to c": 0.146}, "Cl": {"c": 0.15, "perpendicular to c": 0.182}}}, "structure": {"cell": {"a": 6.219, "c": 12.279}, "sites": [["Cs", "3a", 0, 0, 0], ["I", "3b", 0, 0, 0.5], ["Cl", "6c", 0, 0, 0.2919]], "relaxed_in": "r²SCAN+rVV10", "starting_structure": "a measured one from the Crystallography Open Database"}, "ground_state": {"method": "r²SCAN+rVV10", "program": "dft", "energy_above_hull_meV_per_atom": 0, "magnetic_order": "none"}, "notes_on_the_results": {"notes": ["The zone's boundary is listed only where a wave doubles the cell. The softest mode there has 77% of its kinetic energy on Cs and 23% on Cl, and moves the atoms mostly perpendicular to c. Cs moves furthest."]}, "run_times": {"this_property": ["r²SCAN+rVV10 single point, 7 runs (4 atoms, 256 k-points): 13 to 28 s each on 4 vCPUs (AMD EPYC), summing to 2.4 min.", "r²SCAN+rVV10 single point, 27 runs: from 8 s (8 atoms, 128 k-points) to 26 s (16 atoms, 64 k-points) on 16 vCPUs (AMD EPYC), summing to 7.4 min.", "r²SCAN DFPT permittivity and Born charges with their ground state (4 atoms, 5×5×5 k-mesh, further k-points of its own for the field's response): 13 s on 4 vCPUs (AMD EPYC).", "phonopy, phonon spectrum and thermal properties from given force constants (4 atoms): 1 s on 4 vCPUs (Intel Xeon).", "phonopy, phonon density of states from given force constants (4 atoms): 1 s on 4 vCPUs (Intel Xeon).", "phonopy, phonon dispersion from given force constants (4 atoms): 1 s on 4 vCPUs (Intel Xeon).", "Together these used 2.1 vCPU-hours."]}}